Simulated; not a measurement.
{"formula": "Ir5Zn2SiB2", "space_group": "P4/mbm", "property": "relaxed structure and formation energy", "method": {"name": "r²SCAN", "program": "our DFT code", "known_error": "On alloys and other crystals with few anions or none in our tests, it missed measured formation enthalpies by 0.05 eV per atom and volumes by 1.5% on average. Its competing phases and elements may have used any of our builds. Put on one zero, their energies agreed within 0.13 meV per atom in nine of ten, but about one magnetic run in fifty ended in another state."}, "notes": ["A learned potential took the relaxation's first steps, and DFT finished it. No distortion of lower symmetry was looked for, except any that an order of spins or orbitals brings, so the crystal may be unstable against one.", "The values with spin–orbit coupling rest on a further run, with no atom moved. All the others leave it out. In our tests on six compounds, our DFT code and VASP differed by 0.01 eV per atom on average in the coupling's effect on the formation energy.", "The hull is built from a list of measured and predicted phases of these elements, in the same method. Most of those were relaxed by a learned potential and then loosely by DFT, which in a few left the potential's cell as it was.", "In our tests the cohesive energies of 22 transition metals missed by 0.4 eV per atom on average, and a compound carries its elements' errors in proportion.", "The states at the Fermi level are averaged over about 0.1 eV.", "A label such as Ir1 counts that element's sites, in the structure's order.", "Our list of phases has no other structure of this formula, so none was compared."], "structure": {"cell": {"a": 9.312, "c": 2.857}, "sites": [["Ir", "2c", 0, 0.5, 0.5], ["Ir", "8j", 0.0794, 0.2053, 0.5], ["Zn", "4g", 0.1739, 0.6739, 0], ["Si", "2a", 0, 0, 0], ["B", "4g", 0.3729, 0.8729, 0]], "relaxed_in": "r²SCAN", "before_relaxation": {"source": "a calculated one from the Alexandria database", "space_group": "P4/mbm", "cell": {"a": 9.4, "c": 2.877}, "sites": [["Ir", "2c", 0, 0.5, 0.5], ["Ir", "8j", 0.0786, 0.2059, 0.5], ["Zn", "4g", 0.1738, 0.6738, 0], ["Si", "2a", 0, 0, 0], ["B", "4g", 0.3731, 0.8731, 0]]}}, "values": {"formation_energy_eV_per_atom": -0.395, "energy_above_hull_meV_per_atom": 18, "cohesive_energy_eV_per_atom": 5.96, "band_gap_eV": 0.0, "states_at_fermi_level_per_eV_per_atom": 0.12, "unenhanced_sommerfeld_coefficient_mJ_per_K2_per_mol_of_atoms": 0.27, "density_g_per_cm3": 15.3, "volume_Å3_per_atom": 12.39, "magnetic_order": "none", "formation_energy_with_spin_orbit_eV_per_atom": -0.371, "band_gap_with_spin_orbit_eV": 0.0, "states_at_fermi_level_with_spin_orbit_per_eV_per_atom": 0.13, "dimensions_of_bonding": 3, "is_polar": false, "nearest_neighbours_Å": {"Ir–B": 2.16, "Ir–Si": 2.5, "Zn–B": 2.62}, "neighbours": {"Ir1": "4 B at 2.20 Å, 4 Zn at 2.70 Å and 6 Ir (4 at 2.84 and 2 at 2.86 Å)", "Ir2": "2 B at 2.16 Å (83° apart), 2 Si at 2.50 Å, 4 Zn (2 at 2.72 and 2 at 2.98 Å) and 6 Ir (2 at 2.84, 2 at 2.86 and 2 at 2.90 Å)", "Zn": "3 B (1 at 2.62 and 2 at 2.84 Å), 10 Ir (2 at 2.70, 4 at 2.72 and 4 at 2.98 Å) and 2 Zn at 2.86 Å", "Si": "8 Ir at 2.50 Å and 2 Si at 2.86 Å", "B": "6 Ir (4 at 2.16 and 2 at 2.20 Å) and 3 Zn (1 at 2.62 and 2 at 2.84 Å)"}, "shortest_distances_of_other_pairs_Å": {"Zn–Si": 3.44}, "lowest_mixture_of_other_formulas": [{"formula": "Ir11Zn6B5", "space_group": "Pmm2", "share_of_atoms": 0.5, "formation_energy_eV_per_atom": -0.313, "structure_is_from": "the Materials Project"}, {"formula": "Ir3Si2", "space_group": "P-3m1", "share_of_atoms": 0.25, "formation_energy_eV_per_atom": -0.68, "structure_is_by_analogy": true}, {"formula": "Ir2ZnB2", "space_group": "I4/mmm", "share_of_atoms": 0.182, "formation_energy_eV_per_atom": -0.353, "structure_is_from": "the Materials Project"}, {"formula": "Ir2Zn2B", "space_group": "Cmcm", "share_of_atoms": 0.068, "formation_energy_eV_per_atom": -0.334, "structure_is_from": "the Materials Project"}], "energy_above_that_mixture_meV_per_atom": 18}, "notes_on_the_results": {"notes": ["The formation energy is relative to fcc Ir, hcp Zn, diamond Si and α-rhombohedral B.", "No lower state came from starting with parallel spins."]}, "run_times": {"relaxation_and_ground_state": ["The learned potential PET-MAD, first guess at the structure, which DFT may not use (20 atoms): 16 s on 4 vCPUs (AMD EPYC).", "Our DFT code, r²SCAN single point, 4 runs (20 atoms): from 15 s (126 k-points, light settings) to 41 s (40 k-points, spin-polarised) on 4 vCPUs (Intel Xeon), summing to 2.1 min.", "Our DFT code, r²SCAN single point (20 atoms, 352 k-points): 11 s on 16 vCPUs (Intel Xeon).", "Our DFT code, r²SCAN relaxation, 2 runs (20 atoms): 6 s (144 k-points, 5 steps) and 19 s (352 k-points, 4 steps) on 16 vCPUs.", "Our DFT code, r²SCAN single point with band energies (20 atoms, 180 k-points, bands at 120 k-points): 18 s on 16 vCPUs (Intel Xeon).", "Our DFT code, r²SCAN single point with density of states (20 atoms, 108 k-points, 864-point k-mesh for the density of states): 27 s on 16 vCPUs (Intel Xeon).", "Our DFT code, r²SCAN+SOC single point with density of states (20 atoms, 108 k-points, 864-point k-mesh for the density of states): 65 s on 16 vCPUs (Intel Xeon).", "Together these used 48 vCPU-minutes."]}}